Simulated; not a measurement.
{"formula": "YAuGe", "space_group": "P-62m", "property": "orbital make-up of the electronic states", "method": {"name": "r²SCAN, with Löwdin's projections of the states", "program": "our DFT code", "known_error": "In our tests on 61 crystals, our DFT code and VASP agreed within 0.05 eV on a centre and 1 point on a share nine times in ten, but another choice of orbitals often changes a share by 10 to 60% of itself, and typically moves a centre by 0.1 eV, or by 0.3 for an early metal's d and 0.7 for a metal's p."}, "notes": ["Our DFT code projects the states on free atoms' orbitals, made orthogonal by Löwdin's method, and our own script averages over energy, so counts and shares are approximate.", "A shell's centre is the mean energy of the middle 80% of its filled states, over all its element's atoms, and its marks are the means around their 10% and 90% points. Its count includes its share of the bonds, so a formally empty shell has one too.", "Energies are from the Fermi level, and states are counted down to −12 eV, or −17 for Y 4d, Ge 4s and Ge 4p. A shell may have gaps between its marks, so its centre is a mean and needn't be a level. Weight in a distant band can pull a mark far out, and the centre too.", "Densities of states are of both spins, and are converged to about 5%, except beside narrow peaks and in dips. Those at the Fermi level are averaged over about 0.1 eV, so beside a steep edge they take in its tail.", "The rest of the states lies in shells that aren't named, such as most elements' outer s, or in no orbital, as between the atoms. Most metals' empty p shells aren't projected on, so their neighbours' counts and shares take in part of that weight.", "The d shell of Y is wide enough to take in part of the neighbours' states, so its weight in the filled states and at the Fermi level can be too high.", "These states are calculated without spin–orbit coupling, which would split Au 5d."], "caution": "The crystal's structure or ground state is in some doubt; see the notes after the results.", "values": {"filled_shells": {"Y 4d": {"electrons_per_atom": 2.1, "centre_eV": -2.94, "lower_mark_eV": -7.9, "upper_mark_eV": -0.7}, "Au 5d": {"electrons_per_atom": 9.6, "centre_eV": -5.23, "lower_mark_eV": -6.1, "upper_mark_eV": -3.6}, "Ge 4s": {"electrons_per_atom": 1.4, "centre_eV": -9.07, "lower_mark_eV": -10.3, "upper_mark_eV": -3.6}, "Ge 4p": {"electrons_per_atom": 3.3, "centre_eV": -3.09, "lower_mark_eV": -6.2, "upper_mark_eV": -0.9}}, "states_at_the_fermi_level_per_eV_per_atom": 0.12, "mean_states_per_eV_per_atom_in_ranges_from_the_fermi_level": {"−1.5 to 0 eV": 0.4, "−0.3 to 0 eV": 0.13, "0 to 0.3 eV": 0.11, "0 to 1.5 eV": 0.47}, "shares_at_the_fermi_level_percent": {"Y 4d": 64, "Ge 4p": 21, "Au 5d": 7, "Ge 4s": 1, "the rest": 8}, "states_at_the_fermi_level_per_eV_per_atom_of_its_element": {"Y 4d": 0.23, "Au 5d": 0.024, "Ge 4s": 0.003, "Ge 4p": 0.075}}, "structure": {"cell": {"a": 7.144, "c": 4.156}, "sites": [["Y", "3f", 0.4094, 0, 0], ["Au", "3g", 0.7356, 0, 0.5], ["Ge", "1a", 0, 0, 0], ["Ge", "2d", "1/3", "2/3", 0.5]], "relaxed_in": "r²SCAN", "starting_structure": "a calculated one from the Open Quantum Materials Database"}, "ground_state": {"method": "r²SCAN", "program": "our DFT code", "energy_above_hull_meV_per_atom": 35, "magnetic_order": "none"}, "notes_on_the_results": {"notes": ["Within 1.5 eV of the Fermi level the density of states, per eV and atom and averaged over about 0.1 eV, is highest (0.74) at +1.10 eV. Within 1.5 eV of the Fermi level it is lowest (0.10) at +0.05 eV.", "The remaining notes are on the crystal's structure and ground state.", "The crystal lies 35 meV per atom above another structure of this formula, a measured one (COD 1510171) in space group P6_3mc."]}, "run_times": {"this_property": ["Our DFT code, r²SCAN single point with density of states (9 atoms, 324 k-points, 1,936-point k-mesh for the density of states): 28 s on 16 vCPUs (AMD EPYC)."]}}